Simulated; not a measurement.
{"formula": "CdIn2O4", "space_group": "Fd-3m", "property": "an insulator's quasiparticle gap, as photoemission measures it", "method": {"name": "G₀W₀, starting from the crystal as relaxed in r²SCAN", "program": "dft", "settings": {"start": "r²SCAN"}, "as_run": ["G₀W₀ from r²SCAN, by the DFT code, on the structure that r²SCAN relaxed in the DFT code, with the screening's full dependence on frequency and without spin–orbit coupling or phonons."], "by_quantity": ["band gap, least direct gap: G₀W₀ from r²SCAN"], "in_general": "One step of many-body perturbation theory corrects a starting functional's band edges for screened exchange and correlation. Excitons, phonons and spin–orbit coupling, which usually lower absorption edges, are left out. Started from r²SCAN it averaged 0.1 eV above 24 simple solids' measured gaps, and started from HSE06 0.3, scattering by 0.2. From r²SCAN, shallow filled d levels left gaps too narrow, by 1.4 eV in CuCl and 0.5 in ZnO, probably partly because our basis is incomplete. The DFT code calculates the quasiparticle levels. Our own scripts extrapolate them in plane waves and k-points, interpolate the corrections onto the crystal's denser bands, and for heavy atoms may estimate spin–orbit coupling from its effect in r²SCAN.", "caveats": ["It is calculated as a normal spinel, with all the Cd on the tetrahedral sites. Real samples can be partly inverted."]}, "notes": ["G₀W₀ from r²SCAN, by the DFT code, on the structure that r²SCAN relaxed in the DFT code, with the screening's full dependence on frequency and without spin–orbit coupling or phonons."], "values": {"band_gap_by_G₀W₀_from_r²SCAN_in_eV": 2.74, "least_direct_gap_by_G₀W₀_from_r²SCAN_in_eV": 2.81, "excess_of_the_least_direct_gap_over_the_band_gap_by_G₀W₀_from_r²SCAN_in_eV": 0.08}, "structure": {"origin_choice": 2, "cell": {"a": 9.201}, "sites": [["Cd", "8a", 0.125, 0.125, 0.125], ["In", "16d", 0.5, 0.5, 0.5], ["O", "32e", 0.2631, 0.2631, 0.2631]], "relaxed_in": "r²SCAN", "starting_structure": "a measured one from the Crystallography Open Database"}, "notes_on_the_results": {"notes": ["Band gap by G₀W₀: 2.74 eV, indirect, from L to Γ. The least direct gap is 2.81 eV, at Γ.", "In r²SCAN, G₀W₀'s two edge states lie 1.57 eV apart. With bare exact exchange in place of r²SCAN's exchange and correlation they would lie 9.9 eV apart, so screening takes back 7.2 eV. The quasiparticles' weights Z are 0.75 at the top and 0.83 at the bottom.", "Convergence: 64 k-points, with the screening and the empty bands cut off at 100 eV, give an unconverged 2.24 eV. Extrapolating the mesh, from 27 and 64 points, changes that by +0.01 eV. Extrapolating the basis, by runs with harder PAW files and cutoffs of up to 260 eV on a coarser mesh, and by a remainder that is fitted to higher cutoffs in small cells, changes it by +0.48 eV. The numerical error is about ±0.08 eV, mostly from the basis."], "on_the_method": {"caveats": ["The numerical error is about ±0.08 eV, mostly from the basis."], "uncertainty_of_the_calculation": {"band gap": "0.08 eV"}}}, "run_times": {"this_calculation": ["G₀W₀@r²SCAN quasiparticle energies with their ground state, 7 runs (14 atoms): from 6 s (4 k-points, 512 bands, 100 eV screening cutoff) to 39 s (4 k-points, 1,940 bands, 260 eV screening cutoff) on 4 vCPUs (AMD EPYC), summing to 1.9 min.", "r²SCAN single point with band energies, 2 runs (14 atoms, 4×4×4 k-mesh): 4 s (bands at 3 k-points) and 5 s (bands at 4 k-points) on 4 vCPUs (Intel Xeon 6975P-C).", "r²SCAN+SOC single point with band energies (14 atoms, 4×4×4 k-mesh, with a search for the band edges over many further k-points): 12 s on 16 vCPUs (Intel Xeon).", "Together these used 12 vCPU-minutes."]}}